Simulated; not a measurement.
{"formula": "PbEuZr2O6", "space_group": "Imm2", "property": "effective masses", "method": {"name": "r²SCAN without spin–orbit coupling or phonons, as the bare bands' conductivity masses, averaged over each edge's carriers at 300 K", "program": "The DFT code and BoltzTraP2 26.3.1", "known_error": "We have no test on magnets or on bands as narrow as its holes', whose masses depend strongly on the functional, and whose real carriers often hop as small polarons."}, "notes": ["A carrier's mass is the harmonic mean over directions.", "The distance to the next band is the least at one k-point, among the states within 0.1 eV of the edge.", "A density-of-states mass is that of one band with both spins which would hold as many carriers.", "The moments are held in their order, which a real crystal may have lost at 300 K. Another order, even of nearly the same energy, can halve or double a heavy mass.", "Values are capped at 50 mₑ. A heavier mass is only rough, and the interpolation's noise can make it far too light.", "r²SCAN puts europium's filled 4f states too high, so the holes here may be theirs where a real crystal's aren't.", "Coordinates of k are in the reciprocal axes of the conventional cell.", "The remaining notes are on the crystal's structure and ground state.", "r²SCAN can make the volume of a compound of divalent Eu 5% too small.", "Going by its formulas, the lowest mixture of competing phases holds more trivalent Eu than the crystal does. r²SCAN binds that ion too weakly, and so puts the crystal too low against that mixture, by up to about 40 meV per atom.", "r²SCAN puts europium's filled 4f states too high, so the real gap may be much wider than r²SCAN's.", "With spin–orbit coupling a gap in r²SCAN is usually too narrow, so it needn't be nearer the real one than the gap without.", "r²SCAN can choose the wrong magnetic order, or give one to a crystal that really has none."], "caution": "Some of these results are doubtful; see the notes after them.", "structure": {"cell": {"a": 5.831, "b": 8.163, "c": 5.869}, "sites": [["Pb", "2a", 0, 0, 0], ["Eu", "2b", 0, 0.5, 0.036], ["Zr", "4d", 0, 0.251, 0.5214], ["O", "2a", 0, 0, 0.448], ["O", "2b", 0, 0.5, 0.616], ["O", "8e", 0.248, 0.2991, 0.2708]], "relaxed_in": "r²SCAN", "starting_structure": "a calculated one, made by putting other elements into a structure from the Materials Project or the Crystallography Open Database and relaxing it with the learned potential PET-OMat"}, "values": {"electron_mass_mₑ": 0.67, "electron_masses_by_direction_mₑ": {"along a": 0.44, "along c": 0.6, "along b": 1.9}, "electron_density_of_states_mass_mₑ": 0.53, "effective_density_of_conduction_states_at_300_K_per_cm3": 9.6e+18, "conduction_bottom_at": "Γ", "distance_to_the_next_conduction_band_of_its_spin_eV": 0.22, "distance_to_the_conduction_bottom_of_the_other_spin_eV": 0.11, "hole_mass_mₑ": 42, "hole_masses_by_direction_mₑ": {"along c": 21, "along b": "over 50", "along a": "over 50"}, "hole_density_of_states_mass_mₑ": 22, "effective_density_of_valence_states_at_300_K_per_cm3": 2.5e+21, "valence_top_at": "zone-boundary point k = (0.5, 0.5, 0)", "distance_to_the_next_valence_band_of_its_spin_eV": 0.0, "distance_to_the_valence_top_of_the_other_spin_eV": "over 3"}, "ground_state": {"method": "r²SCAN", "program": "dft", "energy_above_hull_meV_per_atom": 52, "magnetic_order": "ferromagnetic"}, "notes_on_the_results": {"notes": ["Spin–orbit coupling, which is left out, takes much of r²SCAN's gap, so the real masses may be far from these, and even several times lighter.", "Holes, whose edge lies at the zone-boundary point k = (0.5, 0.5, 0): 21.2 mₑ along c, 72 along b and 90 along a, with a harmonic mean of 41.6. Their density-of-states mass, that of one band with both spins which would hold as many carriers as all their valleys do, is 21.6 mₑ. At the edge's own wavevector, the next band of its spin lies 0.08 eV lower. Among the states within 0.1 eV of the edge, that vertical distance falls to zero. The other spin's edge lies about 3.38 eV lower.", "HSE06 puts the conduction bottom at zone-boundary point k = (0.5, 0.5, 0), so the electrons' masses may differ from these.", "The gap of these bands, 0.31 eV, is well under HSE06's, 1.91, so their edges may be other states than the real ones, or have other shapes."]}, "run_times": {"this_property": ["r²SCAN single point with band energies, 6 runs (10 atoms, 384 k-points, spin-polarised): from 19 s (bands at 64 k-points) to 74 s (bands at 276 k-points) on 16 vCPUs, summing to 3.6 min.", "BoltzTraP2, band interpolation and Boltzmann transport (10 atoms, 13 bands, 604 irreducible k-points): 32 s on 4 vCPUs (Intel Xeon).", "Together these used 60 vCPU-minutes."]}}